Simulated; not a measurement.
{"formula": "Ti(SO4)2", "space_group": "R3", "property": "orbital make-up of the electronic states", "method": {"name": "r²SCAN, with Löwdin's projections of the states", "program": "our DFT code", "known_error": "In our tests on 61 crystals, our DFT code and VASP agreed within 0.05 eV on a centre and 1 point on a share nine times in ten, but another choice of orbitals often changes a share by 10 to 60% of itself, and typically moves a centre by 0.1 eV, or by 0.3 for an early metal's d and 0.7 for a metal's p."}, "notes": ["Our DFT code projects the states on free atoms' orbitals, made orthogonal by Löwdin's method, and our own script averages over energy, so counts and shares are approximate.", "A shell's centre is the mean energy of the middle 80% of its filled states, over all its element's atoms, and its marks are the means around their 10% and 90% points. Its count includes its share of the bonds, so a formally empty shell has one too.", "What a shell has below the lowest energy that is counted, as in the 2s bands of N, O and F, is left out, so its count can be short.", "Energies are from the valence-band top, and states are counted down to −12 eV. A shell may have gaps between its marks, so its centre is a mean and needn't be a level. Weight in a distant band can pull a mark far out, and the centre too.", "The shares of the highest filled and the lowest empty state are means over any states that are degenerate with them. Those within 0.3 eV can differ, since a flatter band nearby can outweigh that state.", "The rest of the states lies in shells that aren't named, such as most elements' outer s, or in no orbital, as between the atoms. Most metals' empty p shells aren't projected on, so their neighbours' counts and shares take in part of that weight.", "The remaining notes are on the crystal's structure and ground state.", "The gap in r²SCAN is typically 20 to 30% too narrow, by our tests."], "caution": "The crystal's structure or ground state is in some doubt; see the notes after the results.", "values": {"filled_shells": {"Ti 3d": {"electrons_per_atom": 2.0, "centre_eV": -4.21, "lower_mark_eV": -8.7, "upper_mark_eV": -0.9}, "S 3p": {"electrons_per_atom": 1.2, "centre_eV": -6.13, "lower_mark_eV": -7.8, "upper_mark_eV": -2.4}, "O 2p": {"electrons_per_atom": 4.8, "centre_eV": -2.96, "lower_mark_eV": -7.4, "upper_mark_eV": -0.3}}, "shares_within_0.3_eV_of_the_valence_band_top_percent": {"O 2p": 96, "Ti 3d": 1, "S 3p": 1, "the rest": 2}, "shares_within_0.3_eV_of_the_conduction_band_bottom_percent": {"Ti 3d": 80, "O 2p": 14, "S 3p": 2, "the rest": 4}, "shares_of_the_highest_filled_state_percent": {"O 2p": 96, "Ti 3d": 1, "S 3p": 1, "the rest": 2}, "shares_of_the_lowest_empty_state_percent": {"Ti 3d": 81, "O 2p": 13, "S 3p": 2, "the rest": 4}}, "structure": {"cell": {"a": 8.244, "c": 22.873}, "sites": [["Ti", "3a", 0, 0, 0], ["Ti", "3a", 0, 0, 0.1995], ["Ti", "3a", 0, 0, 0.5015], ["S", "9b", 0.0056, 0.2969, 0.1027], ["S", "9b", 0.0532, 0.6666, 0.2694], ["O", "9b", 0.0341, 0.2103, 0.0486], ["O", "9b", 0.0421, 0.8291, 0.2441], ["O", "9b", 0.0787, 0.8602, 0.5539], ["O", "9b", 0.1491, 0.6715, 0.6147], ["O", "9b", 0.1522, 0.4447, 0.4281], ["O", "9b", 0.1689, 0.7233, 0.3194], ["O", "9b", 0.1857, 0.4518, 0.8153], ["O", "9b", 0.2016, 0.4422, 0.1217]], "relaxed_in": "r²SCAN", "starting_structure": "a calculated one from the Materials Project"}, "ground_state": {"method": "r²SCAN", "program": "our DFT code", "energy_above_hull_meV_per_atom": 22, "magnetic_order": "none"}, "notes_on_the_results": {"notes": ["The remaining notes are on the crystal's structure and ground state.", "The crystal lies 22 meV per atom above another structure of this formula, one from our own calculations in space group P-3."]}, "run_times": {"this_property": ["Our DFT code, r²SCAN single point with density of states (33 atoms, 4×4×4 k-mesh, 8×8×8 k-mesh for the density of states): 85 s on 16 vCPUs (AMD EPYC)."]}}